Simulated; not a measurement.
{"formula": "Ba2GeS4", "space_group": "Pnma", "property": "electronic permittivity and Born charges", "method": {"name": "HSE06 perturbation theory, with the ions held, on the structure from r²SCAN+rVV10", "program": "dft", "known_error": "In our tests of HSE06 on 19 crystals without moments, the electronic permittivity was typically 2% from the measured one, and at worst 35% too low."}, "notes": ["Those differ slightly, which adds to the error of any difference between the runs, and can by itself fail a check.", "The indices and the reflectance, at normal incidence, hold well below the gap and above the vibrations, and the polarisability is by Clausius and Mossotti's relation. A single permittivity is a mean over directions, and the single index and the reflectance follow from the mean electronic permittivity. The principal indices are listed lowest first, and the birefringence is their spread.", "Tensors have x along a and y in the plane of a and b, and a Born tensor is that of the atom at its site's listed position, with a row for each direction of the field. An element's sites are numbered in the structure's order.", "The structure's stability wasn't tested in HSE06.", "The remaining notes are on the crystal's structure and ground state.", "A real form can lie above another if it is made at high pressure or temperature. DFT can also misrank two forms, as r²SCAN puts rutile above anatase, and hcp Co above bcc.", "The gap in r²SCAN+rVV10 is typically 20 to 30% too narrow, by our tests."], "caution": "Some of these results are doubtful; see the notes after them.", "structure": {"cell": {"a": 8.963, "b": 6.831, "c": 12.279}, "sites": [["Ba", "4c", 0.0186, 0.25, 0.1704], ["Ba", "4c", 0.3738, 0.25, 0.9179], ["Ge", "4c", 0.2725, 0.25, 0.5754], ["S", "4c", 0.0161, 0.25, 0.9048], ["S", "4c", 0.1877, 0.25, 0.4062], ["S", "8d", 0.1743, 0.5131, 0.6471]], "relaxed_in": "r²SCAN+rVV10", "starting_structure": "a measured one from the Crystallography Open Database"}, "values": {"electronic_permittivity": 4.78, "refractive_index": 2.19, "principal_refractive_indices": [2.126, 2.21, 2.223], "birefringence": 0.097, "reflectance_below_the_gap": 0.139, "electronic_polarisability_Å3_per_formula_unit": 25.0, "electronic_permittivity_tensor": [[4.88, 0, 0], [0, 4.94, 0], [0, 0, 4.52]], "born_charges_e": [{"site": "Ba1", "mean": 2.83, "tensor": [[2.87, 0, 0.05], [0, 2.66, 0], [-0.04, 0, 2.95]]}, {"site": "Ba2", "mean": 2.8, "tensor": [[3.21, 0, -0.06], [0, 2.77, 0], [-0.08, 0, 2.41]]}, {"site": "Ge", "mean": 2.73, "tensor": [[2.9, 0, 0.12], [0, 2.96, 0], [0.13, 0, 2.33]]}, {"site": "S1", "mean": -2.07, "tensor": [[-3.01, 0, -0.04], [0, -1.62, 0], [0.05, 0, -1.56]]}, {"site": "S2", "mean": -2.13, "tensor": [[-1.99, 0, -0.32], [0, -1.77, 0], [-0.3, 0, -2.62]]}, {"site": "S3", "mean": -2.08, "tensor": [[-1.99, 0.17, 0.19], [0.36, -2.5, -0.53], [0.08, -0.45, -1.75]]}]}, "ground_state": {"method": "r²SCAN+rVV10", "program": "dft", "energy_above_hull_meV_per_atom": 15, "magnetic_order": "none"}, "notes_on_the_results": {"notes": ["The field's k-mesh was a little too coarse. So HSE06's response is corrected by two thirds of the change that r²SCAN shows from that mesh to a converged one, since HSE06's electronic permittivity changed by about that share in our tests. Uncorrected, the mean electronic permittivity is 4.71.", "The remaining notes are on the crystal's structure and ground state.", "The crystal lies 15 meV per atom above another structure of this formula, one built by analogy with a form of Sr₂GeS₄, in space group P2_1/m."]}, "run_times": {"this_property": ["HSE06 single point (28 atoms, 8 k-points): 41 s on 16 vCPUs (AMD EPYC).", "HSE06 DFPT permittivity and Born charges with their ground state (28 atoms, 8 k-points): 28 min on 32 vCPUs (AMD EPYC).", "r²SCAN DFPT permittivity and Born charges with their ground state (28 atoms, 8 k-points): 2.3 min on 16 vCPUs (AMD EPYC).", "r²SCAN DFPT permittivity and Born charges with their ground state (28 atoms, 24 k-points, further k-points of its own for the field's response): 2.8 min on 16 vCPUs (AMD EPYC).", "Together these used 16 vCPU-hours."]}}